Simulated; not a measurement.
{"formula": "CsBa2Br5", "space_group": "P2_1/c", "property": "electric field gradients and quadrupole couplings", "method": {"name": "r²SCAN+rVV10", "program": "dft", "known_error": "In our tests on 74 crystals, 83 quadrupole couplings of various elements lay typically 10% from the measured ones, and within 25% four times in five, though small ones can be far off."}, "notes": ["The gradients are for atoms at rest. Vzz is the tensor's principal value of largest size. A coupling is the size of eQVzz/h, for the isotope's tabulated quadrupole moment Q (Stone, IAEA, INDC(NDS)-0833, 2021). A site's number counts its element's sites in the structure's order.", "The remaining notes are on the crystal's structure and ground state.", "The gap of a halide in r²SCAN+rVV10 is typically 25 to 35% too narrow, by our tests."], "caution": "Some of these results are doubtful; see the notes after them.", "structure": {"cell": {"a": 9.981, "b": 8.63, "c": 13.648, "beta": 90.19}, "sites": [["Cs", "4e", 0.0096, 0.0613, 0.3336], ["Ba", "4e", 0.2502, 0.573, 0.4906], ["Ba", "4e", 0.4981, 0.0352, 0.324], ["Br", "4e", 0.0415, 0.1812, 0.077], ["Br", "4e", 0.2728, 0.6887, 0.7217], ["Br", "4e", 0.2822, 0.5436, 0.9987], ["Br", "4e", 0.2847, 0.1611, 0.8089], ["Br", "4e", 0.4589, 0.1674, 0.0946]], "relaxed_in": "r²SCAN+rVV10", "starting_structure": "a measured one from the Crystallography Open Database"}, "values": {"sites": {"Cs": {"Vzz_1e21_V_per_m2": 4.35, "asymmetry": 0.32, "isotope": "133Cs", "quadrupole_coupling_size_MHz": 0.361, "highest_NQR_line_MHz": 0.077}, "Ba1": {"Vzz_1e21_V_per_m2": 4.45, "asymmetry": 0.53, "isotope": "137Ba", "quadrupole_coupling_size_MHz": 25.4, "highest_NQR_line_MHz": 13.3}, "Ba2": {"Vzz_1e21_V_per_m2": 3.73, "asymmetry": 0.11, "isotope": "137Ba", "quadrupole_coupling_size_MHz": 21.3, "highest_NQR_line_MHz": 10.7}, "Br1": {"Vzz_1e21_V_per_m2": -2.93, "asymmetry": 0.33, "Vzz_axis": "at 35° to its shortest bond (to Ba)", "isotope": "79Br", "quadrupole_coupling_size_MHz": 21.9, "highest_NQR_line_MHz": 11.1}, "Br2": {"Vzz_1e21_V_per_m2": 2.24, "asymmetry": 0.32, "Vzz_axis": "at 58° to its shortest bond (to Ba)", "isotope": "79Br", "quadrupole_coupling_size_MHz": 16.7, "highest_NQR_line_MHz": 8.5}, "Br3": {"Vzz_1e21_V_per_m2": -3.95, "asymmetry": 0.33, "Vzz_axis": "at 87° to its shortest bond (to Ba)", "isotope": "79Br", "quadrupole_coupling_size_MHz": 29.5, "highest_NQR_line_MHz": 15.0}, "Br4": {"Vzz_1e21_V_per_m2": -4.8, "asymmetry": 0.6, "Vzz_axis": "at 33° to its shortest bond (to Ba)", "isotope": "79Br", "quadrupole_coupling_size_MHz": 35.8, "highest_NQR_line_MHz": 18.9}, "Br5": {"Vzz_1e21_V_per_m2": -3.5, "asymmetry": 0.81, "Vzz_axis": "at 12° to its shortest bond (to Ba)", "isotope": "79Br", "quadrupole_coupling_size_MHz": 26.1, "highest_NQR_line_MHz": 14.4}}}, "ground_state": {"method": "r²SCAN+rVV10", "program": "dft", "energy_above_hull_meV_per_atom": 0, "magnetic_order": "none"}, "notes_on_the_results": {"notes": ["By Löwdin's projections, Br3's p orbital along the axis of Vzz holds 1.84 electrons, and the two across it 1.80 each on average; Br4's p orbital along the axis of Vzz holds 1.84 electrons, and the two across it 1.80 each on average; Br5's p orbital along the axis of Vzz holds 1.83 electrons, and the two across it 1.81 each on average. These counts move charge from anions to cations, so they compare only between sites with like neighbours, and to about 0.03 electron. In our tests an imbalance of under 0.2 electron followed the gradient poorly.", "Where the asymmetry is near 1, Vzz's sign and axis say little."]}, "run_times": {"this_property": ["r²SCAN+rVV10 single point with electric field gradients (32 atoms, 36 k-points): 25 s on 16 vCPUs (AMD EPYC).", "r²SCAN+rVV10 single point (32 atoms, 36 k-points): 51 s on 16 vCPUs (AMD EPYC).", "Together these used 20 vCPU-minutes."]}}